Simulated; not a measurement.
{"formula": "C15H15FN2O2", "space_group": "P-1", "property": "band gap", "method": {"name": "HSE06, without phonons or spin–orbit coupling, but for the values that name the coupling", "program": "dft", "known_error": "In our tests on crystals of molecules or rare-gas atoms, HSE06's gap was 2 to 4.6 eV narrower than our G₀W₀'s and 3.8 narrower than one measured band gap, though 0.3 above one edge of absorption."}, "notes": ["HSE06's band edges were sought on its k-mesh, at points where the ground state's bands lie at or near their edges, and where its own levels pointed to a narrower gap. So a place that symmetry doesn't fix is usually taken from those bands, and is only rough.", "Coordinates of k are in the reciprocal axes of the conventional cell."], "values": {"band_gap_eV": 4.32, "gap_type": "indirect, but nearly direct", "valence_top_at": "zone-boundary point k = (0, 0.5, −0.5)", "conduction_bottom_at": "zone-boundary point k = (0.5, 0, −0.5)", "least_direct_gap_eV": 4.34, "least_direct_gap_at": "near k = (0.1, 0.33, −0.27)", "band_gap_with_spin_orbit_eV": 4.32}, "structure": {"cell": {"a": 6.904, "b": 8.38, "c": 11.544, "alpha": 91.02, "beta": 109.09, "gamma": 92.37}, "sites": [["C", "2i", 0.0183, 0.1807, 0.3381], ["C", "2i", 0.0485, 0.0464, 0.259], ["C", "2i", 0.0879, 0.0897, 0.7171], ["C", "2i", 0.1467, 0.2308, 0.8058], ["C", "2i", 0.1416, 0.3267, 0.3701], ["C", "2i", 0.1568, 0.845, 0.6323], ["C", "2i", 0.1539, 0.2234, 0.9278], ["C", "2i", 0.1913, 0.378, 0.7628], ["C", "2i", 0.202, 0.3588, 0.0053], ["C", "2i", 0.2424, 0.514, 0.839], ["C", "2i", 0.2455, 0.5017, 0.9588], ["C", "2i", 0.27, 0.9986, 0.698], ["C", "2i", 0.3708, 0.0868, 0.6244], ["C", "2i", 0.3765, 0.501, 0.3207], ["C", "2i", 0.4342, 0.9588, 0.82], ["H", "2i", 0.0039, 0.1342, 0.6268], ["H", "2i", 0.0016, 0.0773, 0.162], ["H", "2i", 0.1188, 0.1114, 0.9639], ["H", "2i", 0.1826, 0.3871, 0.6675], ["H", "2i", 0.1647, 0.6463, 0.5292], ["H", "2i", 0.2075, 0.0121, 0.285], ["H", "2i", 0.2023, 0.3533, 0.0989], ["H", "2i", 0.277, 0.6281, 0.806], ["H", "2i", 0.2667, 0.5941, 0.3096], ["H", "2i", 0.3629, 0.7884, 0.5453], ["H", "2i", 0.3602, 0.9018, 0.8799], ["H", "2i", 0.4465, 0.507, 0.2492], ["H", "2i", 0.4946, 0.5154, 0.4102], ["H", "2i", 0.5179, 0.068, 0.8661], ["H", "2i", 0.4582, 0.123, 0.1968], ["O", "2i", 0.1298, 0.428, 0.4452], ["O", "2i", 0.2723, 0.3459, 0.3054], ["N", "2i", 0.2397, 0.7506, 0.5687], ["N", "2i", 0.4568, 0.1536, 0.5678], ["F", "2i", 0.2916, 0.635, 0.0324]], "relaxed_in": "r²SCAN+rVV10", "starting_structure": "a measured one from the Crystallography Open Database"}, "ground_state": {"method": "r²SCAN+rVV10", "program": "dft", "energy_above_hull_meV_per_atom": 229, "band_gap_eV": 3.46, "magnetic_order": "none"}, "notes_on_the_results": {"notes": ["Spin–orbit coupling doesn't change the gap in r²SCAN on this structure, and so is taken not to change HSE06's.", "The remaining notes are on the crystal's structure and ground state.", "Its volume ends 5% smaller than in the measured structure from which it began. The calculation leaves out thermal and zero-point expansion."]}, "run_times": {"this_property": ["HSE06 single point with band energies (70 atoms, 12 k-points, bands at 7 k-points): 23 s on 32 vCPUs (Intel Xeon).", "r²SCAN single point, 2 runs (70 atoms): 10 s (18 k-points) and 39 s (72 k-points) on 16 vCPUs (Intel Xeon).", "r²SCAN single point with band energies, 2 runs (70 atoms, 18 k-points): 31 s (bands at 89 k-points) and 47 s (bands at 95 k-points) on 16 vCPUs (Intel Xeon).", "r²SCAN+SOC single point with band energies (70 atoms, 18 k-points, with a search for the band edges over many further k-points): 74 s on 16 vCPUs (Intel Xeon).", "Together these used 66 vCPU-minutes.", "Of these, the runs added for a study of the band edges with spin–orbit coupling (methods run: r²SCAN, r²SCAN+SOC) used 54 vCPU-minutes.", "A calculation may also rest on runs that weren't added for it."]}}